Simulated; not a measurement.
{"formula": "NaCrHfS4", "space_group": "P2/m", "property": "effective masses", "method": {"name": "r²SCAN without spin–orbit coupling or phonons, as the bare bands' conductivity masses, averaged over each edge's carriers at 300 K", "program": "The DFT code and BoltzTraP2 26.3.1", "known_error": "We have no test on magnets, whose masses depend strongly on the functional."}, "notes": ["A carrier's mass is the harmonic mean over directions.", "The distance to the next band is the least at one k-point, among the states within 0.1 eV of the edge.", "The moments are held in their order, which a real crystal may have lost at 300 K. Another order, even of nearly the same energy, can halve or double a heavy mass.", "Values are capped at 50 mₑ. A heavier mass is only rough, and the interpolation's noise can make it far too light.", "The remaining notes are on the crystal's structure and ground state.", "r²SCAN can choose the wrong magnetic order, or give one to a crystal that really has none."], "caution": "The crystal's structure or ground state is in some doubt; see the notes after the results.", "values": {"electron_mass_mₑ": 0.76, "electron_masses_by_direction_mₑ": {"along b": 0.27, "at 21° from a": 6.7, "at 20° from [101]": 22}, "electron_density_of_states_mass_mₑ": 2.9, "effective_density_of_conduction_states_at_300_K_per_cm3": 1.2e+20, "distance_to_the_next_conduction_band_of_its_spin_eV": 0.0, "hole_mass_mₑ": 0.86, "hole_masses_by_direction_mₑ": {"along a": 0.39, "along b": 1.1, "along c": "over 50"}, "hole_density_of_states_mass_mₑ": 1.9, "effective_density_of_valence_states_at_300_K_per_cm3": 6.4e+19, "distance_to_the_next_valence_band_of_its_spin_eV": 0.06}, "structure": {"cell": {"a": 6.137, "b": 3.608, "c": 6.851, "beta": 91.13}, "sites": [["Na", "1a", 0, 0, 0], ["Cr", "1c", 0, 0, 0.5], ["Hf", "1h", 0.5, 0.5, 0.5], ["S", "2m", 0.3298, 0, 0.707], ["S", "2n", 0.1486, 0.5, 0.2997]], "relaxed_in": "r²SCAN", "starting_structure": "a calculated one, made by putting other elements into a structure from the Materials Project or the Crystallography Open Database and relaxing it with the learned potential PET-OMat"}, "ground_state": {"method": "r²SCAN", "program": "dft", "energy_above_hull_meV_per_atom": 0, "magnetic_order": "antiferromagnetic"}, "notes_on_the_results": {"notes": ["Holes: 0.39 mₑ along a, 1.13 along b and 51 along c, with a harmonic mean of 0.86. Their density-of-states mass, with all bands and valleys, is 1.86 mₑ. At the edge's own wavevector, the next band of its spin lies 0.15 eV lower. Among the states within 0.1 eV of the edge, that vertical distance falls to about 0.06 eV.", "The magnetic cell is twice as large as the crystal's primitive cell. That folds the bands, so the next band can be the same one, brought from another wavevector.", "The remaining notes are on the crystal's structure and ground state.", "Without a U, the gap in r²SCAN of a compound with moments on an open d shell can be several times too narrow."]}, "run_times": {"this_property": ["r²SCAN single point with band energies, 7 runs (14 atoms, 120 k-points, spin-polarised): from 13 s (bands at 56 k-points) to 48 s (bands at 295 k-points) on 16 vCPUs, summing to 3.2 min.", "BoltzTraP2, band interpolation and Boltzmann transport (14 atoms, 12 bands, 737 irreducible k-points): 37 s on 4 vCPUs (AMD EPYC).", "Together these used 54 vCPU-minutes."]}}